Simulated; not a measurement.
{"title": "A matched pair for the selective deposition of Si: SiH₂Cl₂, with no inhibitor, on H-terminated SiGe and on Al₂O₃", "precursor": "SiH₂Cl₂ [dichlorosilane]", "series": ["Selective deposition: SiH₂Cl₂ [dichlorosilane], with no inhibitor, on two surfaces. The first is each member in turn, and the second is amorphous Al₂O₃ with 7.2 OH per nm²"], "method": "Plane-wave PAW DFT, on periodic slabs. Learned potentials quenched any glass and proposed the poses and paths, and r²SCAN+rVV10 refined the lowest, so it gives the structures, bond lengths and charges. The other functionals' energies are single points on those structures, with hybrids only where the slab has a gap. A lower pose or path may exist, and only a few sorts of first reaction were searched.", "known_errors": "Such calculations failed our test of whether they predict a measured selectivity. A kinetic rule, which we fixed beforehand, turned their energies into a call of growth on one surface, on the other, or with no selectivity. It was right for 22 of 50 published cases (44%), where always saying “no selectivity” is right for 25. Of the 25 selective cases it got 6 and had 3 backwards, and it called 9 of the other 25 selective. Where all the functionals agreed it was right for 19 of 38. On 24 further cases it got 11, as does that same guess. This tests the slabs, the energies and that rule together, and says nothing of any one energy's accuracy. The simpler comparisons of rates that are given here weren't tested themselves, and neither they nor the methods' agreement should be read as a forecast of whether or where a film grows. Each surface is one small, ideal patch, which is taken to stay as it is. A rate is that of the most reactive site that was found, however scarce, so a face with few such sites can seem as reactive as one with many. Steps, grain boundaries, dirt, later reactions, the precursor's decomposition in the gas and the growth of nuclei are left out, so a ratio of first steps' rates isn't a film's selectivity. This method's transition states missed our check against measurements: r²SCAN+rVV10 put 18 of 19, mostly of small molecules on silicon and metals, lower against the gas than experiments do, and was off by 0.38 eV on average (76% of their mean size, or 3.7 decades in a rate at 250 °C), and rev-vdW-DF2 by 0.30 eV (59%). A second check judged r²SCAN+rVV10's mean errors by pass marks that we fixed beforehand. Its measurements are mostly of small molecules, and its desorptions mostly of weakly bound ones, near 200 K. The 55 free-energy barriers to desorption from metals were 22% off, mostly too high, which passes, but is no better than guessing one value for all (rev-vdW-DF2 was 30% off, mostly too low, and misses). Without Au and Ag r²SCAN+rVV10's error is 32%, which would miss. The 31 on bare oxides and graphite were 18% off, which passes (rev-vdW-DF2 was 29% off, and misses). The 20 prefactors of desorption were 1.5 decades off, mostly too high, which only just passes, but is no better than guessing one value for all. The 16 free-energy barriers to a first reaction on metals were 26% off, mostly too low, which misses (rev-vdW-DF2 was 26% off, mostly too low, and misses). The 14 free-energy barriers to a layer's decomposition on metals were 51% off, mostly too high, which misses, and is no better than guessing one value for all (rev-vdW-DF2 was 50% off, and misses). The worst was four times too high, in a perfect layer that left its fragments no free site, and 3 more layers gave no value. The 10 chances that a precursor reacts at a collision were 4.2 decades off, too high in 8, which misses, and is no better than guessing one value for all (rev-vdW-DF2 was 4.0 decades off, too high in 8, and misses). About half of those references are our estimates from the dose that saturates a face, whereas the calculation is for its best site. The 12 chances that H₂ or CH₄ reacts at a collision with a metal were 1.6 decades off, too high in 12, which passes (rev-vdW-DF2 was 1.0 decades off, too high in 10, and passes). The 43 full layers' densities were 27% off, which misses. On metals the outcome was right for 42 of 43 molecules that react on heating, and 18 of 27 that leave whole, which misses. Another 5 of its slowest cases hadn't ended. No rate was checked for a precursor of Mo, Ru or Hf, on a native oxide, or for any precursor on a layer. Our H-terminated SiGe(100) is taken to keep all its H, but a dimer's loss of H₂ costs only 1.7 eV on average in r²SCAN+rVV10. So a hot face has some bare dimers, whose reactions are left out, and can outweigh those that are given. The Al₂O₃ slab isn't in its lowest form. The values here count from the slab as it was prepared, unless they say otherwise.", "definitions": "Energies are electronic ones, in eV, with no zero-point term. A binding energy, a top and a reaction energy count from the surface and the molecule apart, and are negative where they lie lower. A reaction's top is its highest saddle, or what stands in for one, and its products may lie higher still. Its barrier is that top above the whole molecule's bound state, as it's given. No barrier was searched between that state and the gas or a path's start, so the desorption barrier is taken as the binding's size. A reaction's values are those of the site where its path was followed, and its product may lie lower at another. A table of the fastest reaction's rates takes each method's own fastest at each temperature. A star marks what is bound to the surface, and ·H a molecule or ligand that has taken up a hydrogen.", "rates": {"about": "Rates are by transition-state theory, from each named method's energies on r²SCAN+rVV10's structures, with a value for each temperature. The spread is the range of the methods' logarithms. rev-vdW-DF2 and optB88-vdW are close kin, so their agreement shows little. Gases are ideal, with their translation, rigid rotation, symmetry number and spin. Calculated vibrations are r²SCAN+rVV10's harmonic ones, of the whole molecule and of the surface's light atoms that it engages. A small imaginary one counts as real, and any under 50 cm⁻¹ is raised to that. Estimated vibrations come from a rule of ours, which turns a gas's rigid motions into soft vibrations and is fitted to calculated ones, so their prefactors are only typical ones. On 919 calculated states, most of them outside that fit, it misses the free energy's thermal part by 12% on average (about 13-fold in a rate at 280 °C), and by far more with bulky ligands, so it's shifted to match a like calculated state where there is one. Every site is taken to cover 0.2 nm², to match the calculated one, to ignore its neighbours and to trap each molecule that strikes it while it's empty. Desorption follows from that by detailed balance. “At once” marks a constant over kT/h, about 10¹³ s⁻¹, where this theory fails and no spread is given. A reaction's rate is how fast an unreacted site is converted for good, if that were its only reaction. A product can fall back until its by-product leaves, or until a further step uses it up, which is assumed to take a second. Only the time that a site spends unreacted is counted, so a rate can exceed that step's. The rate includes the wait for a molecule, so it can't exceed the collisions, and methods that all reach that limit may still differ on the barrier. Tunnelling, other conformers and a weakly bound molecule's free gliding are left out, so the spread isn't the whole error. These are single steps on an ideal face, and not rates of growth.", "celsius": [400, 500, 600], "pressures_Pa": {"precursor": 10}}, "surfaces": {"H-terminated SiGe": {"is": "Si₀.₅Ge₀.₅(100)-(2×1), with one H on each dimer atom", "note": "The alloy is one random arrangement, with each layer half Ge and every dimer Si–Ge, whereas Ge gathers at a real face.", "slab's_band_edges_from_the_vacuum_eV": {"r²SCAN+rVV10": {"highest_filled": -5.06, "lowest_empty": -3.38}, "HSE06-D3(BJ)": {"highest_filled": -5.27, "lowest_empty": -3.2}}}, "Al₂O₃": {"is": "amorphous Al₂O₃ with 7.2 OH per nm²", "note": "This is one patch of 1.1 nm² of one glass, whose sites differ from each other and from other patches'.", "slab's_band_edges_from_the_vacuum_eV": {"r²SCAN+rVV10": {"highest_filled": -6.72, "lowest_empty": -2.14}, "HSE06-D3(BJ)": {"highest_filled": -7.6, "lowest_empty": -1.92}}}}, "precursor_on_the_clean_surfaces": {"H-terminated SiGe": {"cell": "1.22 nm², 80 atoms before the gas, 2×2 k-points and 510 eV", "whole_molecule": {"held_by": "no bond or hydrogen bond, going by distances", "shortest_distances_Å": {"its Si to the face's H": 2.95}, "binding_energy_eV": {"r²SCAN+rVV10": -0.3, "rev-vdW-DF2": -0.29, "optB88-vdW": -0.39, "HSE06-D3(BJ)": -0.45, "ωB97M-V": -0.38, "spread": "0.16 eV (53%)"}, "vibrations": "calculated", "desorption": {"log10_rate_constant_per_second": {"r²SCAN+rVV10": ["at once", "at once", "at once"], "rev-vdW-DF2": ["at once", "at once", "at once"], "optB88-vdW": ["at once", "at once", "at once"], "HSE06-D3(BJ)": [13.1, "at once", "at once"], "ωB97M-V": ["at once", "at once", "at once"]}}}, "fastest_reaction_by_r²SCAN+rVV10_at_500_C": {"equation": "Ge–H* + SiH₂Cl₂ → Ge–Cl* + SiH₃Cl", "sort": "a swap of its Cl for the hydrogen of the face's Ge–H", "lengths_at_its_top_Å": {"Ge–H, parting": 1.86, "Ge–Cl, forming": 2.71, "Si–H, forming": 1.54}, "barrier_eV": {"r²SCAN+rVV10": 1.36, "rev-vdW-DF2": 1.18, "optB88-vdW": 1.17, "HSE06-D3(BJ)": 1.35, "ωB97M-V": 1.53, "spread": "0.36 eV (26%)"}, "top_eV": {"r²SCAN+rVV10": 1.06, "rev-vdW-DF2": 0.89, "optB88-vdW": 0.78, "HSE06-D3(BJ)": 0.9, "ωB97M-V": 1.14, "spread": "0.36 eV (34%)"}, "reaction_energy_with_the_by_product_in_the_gas_eV": {"r²SCAN+rVV10": 0.18, "rev-vdW-DF2": 0.1, "optB88-vdW": 0.05, "HSE06-D3(BJ)": 0.12, "ωB97M-V": 0.19, "spread": "0.14 eV (78%)"}, "desorption_barrier_of_the_by_product_eV": {"r²SCAN+rVV10": 0.25, "rev-vdW-DF2": 0.24, "optB88-vdW": 0.32, "HSE06-D3(BJ)": 0.35, "ωB97M-V": 0.31, "spread": "0.11 eV (44%)"}, "vibrations": "calculated", "log10_prefactor_per_second_at_500_C": 12.3}, "log10_rate_of_the_fastest_reaction_per_site_per_second": {"r²SCAN+rVV10": [-7.8, -6.7, -5.8], "rev-vdW-DF2": [-6.5, -5.6, -4.8], "optB88-vdW": [-5.7, -4.8, -4.1], "HSE06-D3(BJ)": [-6.6, -5.6, -4.9], "ωB97M-V": [-8.4, -7.2, -6.3], "spread": [2.7, 2.4, 2.2]}, "other_reactions": [{"equation": "Si–H* + SiH₂Cl₂ → Si–Cl* + SiH₃Cl", "r²SCAN+rVV10": {"top_eV": 1.16, "reaction_energy_with_the_by_product_in_the_gas_eV": 0.02}}, {"equation": "Ge–H* + SiH₂Cl₂ → Ge–SiH₂Cl* + HCl", "r²SCAN+rVV10": {"top_eV": 1.4, "reaction_energy_with_the_by_product_in_the_gas_eV": 0.53}}]}, "Al₂O₃": {"cell": "1.11 nm², 111 atoms before the gas, 1×1 k-points and 540 eV", "doubts": ["Some of these results are doubtful; see the notes after them."], "whole_molecule": {"held_by": "1 bond between its Si and the face's O and 1 hydrogen bond between its Cl and the face's H", "shortest_distances_Å": {"its Si to the face's O": 1.87, "its Cl to the face's H": 2.15}, "its_most_stretched_bond": "Si–Cl, by 13%", "bader_charge_of_the_bound_molecule_e": 0.02, "binding_energy_eV": {"r²SCAN+rVV10": -1.11, "rev-vdW-DF2": -0.94, "optB88-vdW": -1.08, "HSE06-D3(BJ)": -1.24, "ωB97M-V": -1.15, "spread": "0.30 eV (27%)"}, "vibrations": "calculated", "desorption": {"log10_prefactor_per_second_at_500_C": 17.1, "log10_rate_constant_per_second": {"r²SCAN+rVV10": [10.2, 11.1, 11.8], "rev-vdW-DF2": [11.5, 12.2, 12.8], "optB88-vdW": [10.5, 11.4, 12.0], "HSE06-D3(BJ)": [9.3, 10.3, 11.1], "ωB97M-V": [10.0, 10.9, 11.6], "spread": [2.2, 1.9, 1.7]}}}, "fastest_reaction_by_r²SCAN+rVV10_at_500_C": {"equation": "O–H* + SiH₂Cl₂ → O–SiH₂Cl* + HCl", "doubts": ["Some of these results are doubtful; see the notes after them."], "sort": "exchange of its Cl with the face's O–H", "lengths_at_its_top_Å": {"O–H, parting": 0.98, "Si–Cl, parting": 2.28, "H–Cl, forming": 2.23, "Si–O, forming": 1.77}, "barrier_eV": {"r²SCAN+rVV10": 0.46, "rev-vdW-DF2": 0.47, "optB88-vdW": 0.47, "HSE06-D3(BJ)": 0.46, "ωB97M-V": 0.47, "spread": "0.01 eV (2%)"}, "top_eV": {"r²SCAN+rVV10": -0.65, "rev-vdW-DF2": -0.47, "optB88-vdW": -0.61, "HSE06-D3(BJ)": -0.78, "ωB97M-V": -0.68, "spread": "0.31 eV (48%)"}, "reaction_energy_with_the_by_product_in_the_gas_eV": {"r²SCAN+rVV10": -0.76, "rev-vdW-DF2": -0.67, "optB88-vdW": -0.77, "HSE06-D3(BJ)": -0.82, "ωB97M-V": -0.79, "spread": "0.15 eV (20%)"}, "desorption_barrier_of_the_by_product_eV": {"r²SCAN+rVV10": 0.47, "rev-vdW-DF2": 0.43, "optB88-vdW": 0.5, "HSE06-D3(BJ)": 0.48, "ωB97M-V": 0.45, "spread": "0.07 eV (15%)"}, "vibrations": "calculated", "log10_prefactor_per_second_at_500_C": 12.4, "notes_on_the_results": {"doubts": ["An approximate top stands in for its transition state, so its rate is rough.", "Its saddle is DFT's version of a proposed path's top, and wasn't joined to the reactants and the product, so a higher one may lie on the way."]}}, "log10_rate_of_the_fastest_reaction_per_site_per_second": {"r²SCAN+rVV10": [2.9, 2.5, 2.1], "rev-vdW-DF2": [1.6, 1.3, 1.1], "optB88-vdW": [2.6, 2.2, 1.9], "HSE06-D3(BJ)": [3.8, 3.3, 2.9], "ωB97M-V": [3.1, 2.7, 2.3], "spread": [2.2, 2.0, 1.8]}, "other_reactions": [{"equation": "SiH₂Cl₂ → SiH₂Cl* + Cl*, with one of the face's OH pulled off it and onto the Si, so that the unit has no bond to the face", "doubts": ["Some of these results are doubtful; see the notes after them."], "r²SCAN+rVV10": {"top_eV": -0.6, "reaction_energy_eV": -0.98}, "notes_on_the_results": {"doubts": ["At 500 °C its product mostly falls back.", "Its product is a neutral SiH₃OCl with no bond to the face, which could desorb. That wasn't calculated, so its rate isn't that of anything's staying, and leaves out any escape before that product falls back."]}}], "notes_on_the_results": {"doubts": ["One of the face's protons moved to, or well towards, another atom under the bound molecule. The binding includes that, and no barrier to it was searched for."]}}}, "comparison": {"about": "These are calculated steps on ideal slabs, and no forecast of whether or where a film grows, even where the methods agree. A rule that we built on such steps called 22 of 50 published cases of selective deposition rightly (44%), where always saying “no selectivity” gets 25. What follows comes from the same states as the rates above. The precursor's uptake is how often an empty site gains it for at least a second. Where the bound molecule stays that long, every collision is assumed to count, less any that a calculated saddle before that state turns back. Otherwise it's the collisions times the chance of its likeliest reaction that leaves its central atom there. It has a range where a product can fall back or carry that atom off, or where the whole molecule, if it ignored its neighbours, would fill most sites but leaves within a second, as the further step that uses that state up takes a second or no time. Where r²SCAN+rVV10 has a by-product leave within that second, its calculated exit is the further step, and gives no range.", "log10_of_the_precursor's_uptake_on_H-terminated SiGe_over_that_on_Al₂O₃": {"r²SCAN+rVV10": ["-12.9 to -10.7", "-11.0 to -9.1", "-9.6 to -7.9"], "rev-vdW-DF2": ["-10.6 to -8.1", "-9.0 to -6.8", "-7.7 to -5.9"], "optB88-vdW": ["-11.1 to -8.3", "-9.4 to -7.0", "-8.2 to -6.0"], "HSE06-D3(BJ)": ["-12.7 to -10.4", "-10.9 to -8.9", "-9.5 to -7.7"], "ωB97M-V": ["-14.2 to -11.6", "-12.2 to -9.9", "-10.6 to -8.5"], "spread": [3.6, 3.2, 2.9]}, "at_500_C": "By r²SCAN+rVV10, on H-terminated SiGe the precursor is taken up by reacting (Ge–H* + SiH₂Cl₂ → Ge–SiH₂Cl* + HCl), at about 10^-9 s⁻¹, or at about 10^-7 s⁻¹ if the product of another path (Ge–H* + SiH₂Cl₂ → Ge–Cl* + SiH₃Cl), which can fall back or desorb, is used up at once. On H-terminated SiGe every H is taken to stay, but some may leave as H₂ at this temperature, and the uptake at the freed atoms, which is left out, could be far faster and so overturn any lead of the other face's. On Al₂O₃ the precursor is taken up by reacting (O–H* + SiH₂Cl₂ → O–SiH₂Cl* + HCl), at very roughly 10^2 s⁻¹. On Al₂O₃ the top is approximate, so the rate is rough. On Al₂O₃ part of that reaction's way has no calculated top, so the rate may be too high. Its calculated uptake is at least tenfold faster on Al₂O₃ by all 5 methods."}, "run_times": {"about": "Measured hours of all the calculations that this pair draws on, most of which other records share. A card is a GPU.", "programs": ["dft", "dft", "PET-MAD-S 1.6.0", "simple-dftd3 1.7"], "r²SCAN+rVV10": {"core_hours": 115.05}, "rev-vdW-DF2": {"core_hours": 12.38}, "optB88-vdW": {"core_hours": 9.29}, "HSE06-D3(BJ)": {"core_hours": 44.78}, "ωB97M-V": {"core_hours": 138.62, "card_hours": 0.01}, "searches, and other runs": {"core_hours": 206.64, "card_hours": 0.25}}}